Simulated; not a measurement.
{"material": "amorphous Mg₀.₇Al₀.₃O₁.₁₅ on Ge", "family": "amorphous insulators on silicon, germanium and other cubic channels", "design": {"channel": "Ge", "host": "Mg", "guest": "Al", "share": 0.3, "nitrogen": 0}, "what": "one periodic stack of amorphous Mg₀.₇Al₀.₃O₁.₁₅ and Ge(001), with two interfaces", "formula": "Al22Mg51Ge88O100", "method": "A stack is periodic, with two abrupt interfaces on Ge(001), and has no native oxide, interlayer, hydrogen or fixed charge. The insulator has just enough extra anions to take the electrons of the faces' cut bonds. The insulator was melted and quenched between the faces by the learned potential PET-MAD, with every mass set to 25 u, under restraints that keep the channel whole, its back bonds free of anions, the anions apart and the film unpolarised. Then r²SCAN relaxed it for up to about eight steps at one k-point, with the channel's inner planes held, and lined up the two sides by the potentials at their atoms. The insulator's edges are medians over 6 cells of the glass alone, which PET-MAD quenched and r²SCAN relaxed. They are from PBE0 with 1/ε∞ of exact exchange, in one snapshot of PET-MAD's zero-point and 300 K vibrations. The channel's edges are HSE06's at r²SCAN's lattice, with the valence edge raised as spin–orbit coupling raises r²SCAN's. The code is our DFT code, but for the channel's lattice and spin–orbit shift and the glass's ε∞, which are VASP's.", "check_against_measurements": {"summary": "This method failed its check, against internal photoemission from one group on 12 channels and photoemission from seven groups on silicon. Between channels, a change in the insulator's conduction edge over the channel's valence edge was 0.68 eV off (root mean square), where 0.5 was allowed and predicting no change gives 0.70. A change of insulator was 0.69 eV off for electrons, against 0.64, and 0.87 for holes, against 0.92. Without silica, both were about twice as far off as predicting no change. Against internal photoemission, the conduction edges of insulators other than silica lay 0.5 eV too low on silicon, on average, and 0.5 eV too high on germanium. Barriers for holes were 0.7 eV too high on average, and Al₂O₃'s and HfO₂'s on silicon 0.9 to 2.3 eV too high. Nine of the alloy channels weren't compared, SiGe among them. The channel's gap, which the barrier for electrons subtracts, is unchecked, as are the density, the permittivity and the bonds.", "properties": {}}, "caveats": ["The potential feels no long-range field, and it sets where the ions near the interface end up, and so the interface's dipole. Melting eight pairs again in r²SCAN moved their mean barriers by up to 0.7 eV, and the standard errors leave that out.", "A stack has a gap if r²SCAN gives it over 0.3 eV at its one k-point. The others are averaged in, and the mean is unsound if they are the majority.", "By our own rule, a cell is partly crystallised if its cations' strongest Bragg peak is over half a perfect crystal's. Glassy ones have 0.15 to 0.4 of it, and some lie between.", "The hybrid's gaps of these glasses can miss those of real films by about 2 eV either way. Silica's is 9.9 eV against a measured 8.9 (Afanas'ev and Stesmans, 2000)."], "this_stack": {"electron_barrier_ev": 2.599, "hole_barrier_ev": 2.93, "r2scan_gap_at_one_k_point_ev": 0.885}, "mean_of_all_stacks": {"electron_barrier_ev": 2.247, "hole_barrier_ev": 3.283, "percent_with_a_gap": 90.0}, "partly_crystallised": false, "strongest_bragg_peak_of_the_cations": 0.218, "mean_atom_of_the_channel_faces": {"bonds_to_insulator_anions": 2.125, "bonds_to_insulator_cations": 0.375, "bonds_along_the_face": 0.0, "share_with_under_four_bonds": 0.0}, "largest_force_left_ev_angstrom": 0.034, "quench_ps": 14.1, "structure_from_learned_potential": {"lattice_angstrom": [[11.361, 0.0, 0.0], [0.0, 11.361, 0.0], [0.0, 0.0, 32.627]], "sites_fractional": [["Ge", 0.9942, 0.9869, 0.4322], ["Ge", 0.2743, 0.2829, 0.4381], ["Ge", 0.999, 0.524, 0.4391], ["Ge", 0.2295, 0.7369, 0.4321], ["Ge", 0.5184, 0.9877, 0.4328], ["Ge", 0.7303, 0.2042, 0.4406], ["Ge", 0.4877, 0.4997, 0.4321], ["Ge", 0.7687, 0.7791, 0.4284], ["Ge", 0.1193, 0.3792, 0.3965], ["Ge", 0.3777, 0.1255, 0.397], ["Ge", 0.1258, 0.8752, 0.3885], ["Ge", 0.3702, 0.6244, 0.389], ["Ge", 0.6268, 0.365, 0.3976], ["Ge", 0.879, 0.1282, 0.3925], ["Ge", 0.6267, 0.8739, 0.3839], ["Ge", 0.8722, 0.6259, 0.3903], ["Ge", 0.0021, 0.2541, 0.3502], ["Ge", 0.2546, 0.0045, 0.3498], ["Ge", 0.9991, 0.749, 0.3469], ["Ge", 0.2427, 0.4977, 0.3485], ["Ge", 0.5011, 0.2481, 0.3505], ["Ge", 0.7554, 0.0054, 0.3467], ["Ge", 0.4969, 0.7468, 0.3466], ["Ge", 0.7462, 0.4938, 0.3506], ["Ge", 0.125, 0.125, 0.3047], ["Ge", 0.375, 0.375, 0.3047], ["Ge", 0.125, 0.625, 0.3047], ["Ge", 0.375, 0.875, 0.3047], ["Ge", 0.625, 0.125, 0.3047], ["Ge", 0.875, 0.375, 0.3047], ["Ge", 0.625, 0.625, 0.3047], ["Ge", 0.875, 0.875, 0.3047], ["Ge", 0.0, 0.0, 0.2612], ["Ge", 0.25, 0.25, 0.2612], ["Ge", 0.0, 0.5, 0.2612], ["Ge", 0.25, 0.75, 0.2612], ["Ge", 0.5, 0.0, 0.2612], ["Ge", 0.75, 0.25, 0.2612], ["Ge", 0.5, 0.5, 0.2612], ["Ge", 0.75, 0.75, 0.2612], ["Ge", 0.125, 0.375, 0.2176], ["Ge", 0.375, 0.125, 0.2176], ["Ge", 0.125, 0.875, 0.2176], ["Ge", 0.375, 0.625, 0.2176], ["Ge", 0.625, 0.375, 0.2176], ["Ge", 0.875, 0.125, 0.2176], ["Ge", 0.625, 0.875, 0.2176], ["Ge", 0.875, 0.625, 0.2176], ["Ge", 0.0, 0.25, 0.1741], ["Ge", 0.25, 0.0, 0.1741], ["Ge", 0.0, 0.75, 0.1741], ["Ge", 0.25, 0.5, 0.1741], ["Ge", 0.5, 0.25, 0.1741], ["Ge", 0.75, 0.0, 0.1741], ["Ge", 0.5, 0.75, 0.1741], ["Ge", 0.75, 0.5, 0.1741], ["Ge", 0.125, 0.125, 0.1306], ["Ge", 0.375, 0.375, 0.1306], ["Ge", 0.125, 0.625, 0.1306], ["Ge", 0.375, 0.875, 0.1306], ["Ge", 0.625, 0.125, 0.1306], ["Ge", 0.875, 0.375, 0.1306], ["Ge", 0.625, 0.625, 0.1306], ["Ge", 0.875, 0.875, 0.1306], ["Ge", 0.0057, 0.9964, 0.0867], ["Ge", 0.2523, 0.2527, 0.0852], ["Ge", 0.0098, 0.4935, 0.0859], ["Ge", 0.2635, 0.7442, 0.0853], ["Ge", 0.5041, 0.9985, 0.0834], ["Ge", 0.759, 0.2424, 0.0869], ["Ge", 0.4983, 0.5054, 0.0864], ["Ge", 0.7455, 0.7545, 0.0886], ["Ge", 0.1487, 0.3869, 0.0369], ["Ge", 0.3801, 0.1319, 0.0405], ["Ge", 0.1426, 0.8792, 0.044], ["Ge", 0.3706, 0.6117, 0.0355], ["Ge", 0.6384, 0.3794, 0.049], ["Ge", 0.8835, 0.1175, 0.0416], ["Ge", 0.6318, 0.8702, 0.0386], ["Ge", 0.8774, 0.6282, 0.051], ["Ge", 0.0205, 0.2403, 0.0019], ["Ge", 0.2356, 0.0281, 0.9965], ["Ge", 0.0011, 0.7519, 0.0097], ["Ge", 0.2834, 0.4601, 0.9712], ["Ge", 0.5039, 0.2792, 0.005], ["Ge", 0.7961, 0.9589, 0.9971], ["Ge", 0.5277, 0.7256, 0.9934], ["Ge", 0.742, 0.5248, 0.006], ["Mg", 0.185, 0.4708, 0.8178], ["Mg", 0.6899, 0.9824, 0.8204], ["O", 0.1751, 0.7478, 0.7022], ["Mg", 0.6571, 0.504, 0.7673], ["Mg", 0.1449, 0.0994, 0.7606], ["Mg", 0.3053, 0.7027, 0.6629], ["Mg", 0.9481, 0.8695, 0.7561], ["Mg", 0.708, 0.5692, 0.9136], ["O", 0.6408, 0.6, 0.5354], ["Al", 0.5645, 0.4677, 0.5486], ["Mg", 0.4783, 0.3738, 0.9253], ["Al", 0.5656, 0.7168, 0.5037], ["Mg", 0.4913, 0.2847, 0.7724], ["O", 0.7412, 0.1536, 0.8048], ["O", 0.4373, 0.648, 0.8414], ["O", 0.415, 0.6019, 0.6913], ["Mg", 0.6563, 0.8673, 0.9058], ["O", 0.0393, 0.435, 0.5958], ["Mg", 0.2951, 0.7533, 0.8352], ["O", 0.5395, 0.6092, 0.4633], ["O", 0.403, 0.8472, 0.6647], ["O", 0.3081, 0.3379, 0.9363], ["Mg", 0.6747, 0.2975, 0.8454], ["Mg", 0.5421, 0.6638, 0.7192], ["Al", 0.0437, 0.7024, 0.8333], ["O", 0.6353, 0.522, 0.7045], ["Mg", 0.1882, 0.1847, 0.6655], ["O", 0.3275, 0.5963, 0.9491], ["Mg", 0.0836, 0.2532, 0.8349], ["Mg", 0.811, 0.8868, 0.6732], ["O", 0.2693, 0.9997, 0.9447], ["O", 0.5875, 0.0858, 0.538], ["Al", 0.1318, 0.563, 0.5973], ["Mg", 0.7384, 0.3637, 0.6999], ["O", 0.7188, 0.7573, 0.4793], ["Mg", 0.9927, 0.4857, 0.9588], ["Mg", 0.4766, 0.4837, 0.8475], ["Al", 0.8354, 0.0593, 0.9041], ["Mg", 0.3972, 0.9097, 0.9184], ["O", 0.8935, 0.2589, 0.7379], ["O", 0.6258, 0.8269, 0.8458], ["O", 0.3986, 0.2337, 0.5628], ["Mg", 0.6122, 0.9614, 0.5815], ["O", 0.8209, 0.4911, 0.7435], ["O", 0.5382, 0.0093, 0.9054], ["O", 0.8134, 0.4323, 0.6459], ["Al", 0.0942, 0.6772, 0.5032], ["O", 0.1742, 0.6459, 0.8079], ["Mg", 0.4353, 0.6577, 0.906], ["Mg", 0.9671, 0.7908, 0.5892], ["Mg", 0.6728, 0.8452, 0.7518], ["Mg", 0.8895, 0.1662, 0.5394], ["O", 0.8416, 0.0002, 0.5277], ["O", 0.4061, 0.8579, 0.8055], ["Mg", 0.9033, 0.5364, 0.6118], ["Mg", 0.0279, 0.7581, 0.6719], ["O", 0.056, 0.7221, 0.8863], ["O", 0.3184, 0.0272, 0.5234], ["O", 0.2311, 0.0182, 0.654], ["Al", 0.2076, 0.3486, 0.7431], ["Mg", 0.5097, 0.2573, 0.6841], ["Mg", 0.6577, 0.0809, 0.6619], ["O", 0.5193, 0.2614, 0.878], ["O", 0.1431, 0.2266, 0.7199], ["Mg", 0.691, 0.9499, 0.5035], ["Mg", 0.9495, 0.1237, 0.6982], ["O", 0.2421, 0.2501, 0.4885], ["O", 0.7414, 0.1864, 0.899], ["O", 0.3054, 0.7789, 0.8945], ["O", 0.1964, 0.2199, 0.8788], ["O", 0.2726, 0.5954, 0.6161], ["O", 0.0767, 0.4604, 0.7647], ["Mg", 0.1834, 0.6713, 0.9233], ["Mg", 0.3524, 0.8683, 0.5091], ["Mg", 0.7961, 0.7733, 0.8402], ["Mg", 0.3894, 0.3336, 0.5151], ["O", 0.3838, 0.3949, 0.4549], ["Mg", 0.6773, 0.113, 0.7472], ["O", 0.6476, 0.6265, 0.9795], ["Mg", 0.3624, 0.3571, 0.6018], ["O", 0.5149, 0.7866, 0.9424], ["Mg", 0.1705, 0.1182, 0.5208], ["Al", 0.7259, 0.3354, 0.615], ["O", 0.4389, 0.391, 0.6544], ["Al", 0.5209, 0.7552, 0.8164], ["O", 0.9757, 0.7734, 0.5166], ["O", 0.671, 0.2495, 0.6546], ["Mg", 0.835, 0.6632, 0.5157], ["O", 0.6819, 0.9339, 0.6331], ["O", 0.4283, 0.7294, 0.5289], ["O", 0.0446, 0.9914, 0.7262], ["O", 0.05, 0.199, 0.5559], ["O", 0.4475, 0.9941, 0.5968], ["Mg", 0.3477, 0.2411, 0.8444], ["O", 0.5906, 0.6751, 0.6204], ["O", 0.0607, 0.9352, 0.5661], ["Al", 0.3874, 0.9942, 0.6474], ["O", 0.5771, 0.9825, 0.7681], ["O", 0.6166, 0.2662, 0.7326], ["Al", 0.9779, 0.9304, 0.5215], ["O", 0.9048, 0.3464, 0.8098], ["O", 0.0504, 0.0186, 0.4821], ["Mg", 0.7831, 0.6291, 0.7068], ["O", 0.4417, 0.4175, 0.9888], ["Mg", 0.1536, 0.6115, 0.741], ["O", 0.7626, 0.2486, 0.5713], ["O", 0.7588, 0.9927, 0.9459], ["Al", 0.6591, 0.2264, 0.531], ["O", 0.9873, 0.0687, 0.8964], ["O", 0.8121, 0.4847, 0.9582], ["O", 0.6657, 0.7722, 0.6989], ["O", 0.4305, 0.1462, 0.8034], ["Mg", 0.1414, 0.1057, 0.9189], ["Al", 0.6756, 0.6978, 0.5777], ["O", 0.7998, 0.8771, 0.7878], ["O", 0.1191, 0.1311, 0.9795], ["O", 0.7821, 0.0418, 0.7042], ["O", 0.7761, 0.7249, 0.901], ["O", 0.8079, 0.9562, 0.8656], ["O", 0.9155, 0.6099, 0.8291], ["O", 0.289, 0.0055, 0.7522], ["O", 0.4829, 0.0918, 0.6734], ["Mg", 0.5677, 0.8157, 0.6522], ["O", 0.1602, 0.6142, 0.5458], ["O", 0.6196, 0.4342, 0.5968], ["Mg", 0.5586, 0.5226, 0.6468], ["O", 0.5741, 0.3451, 0.5152], ["Mg", 0.9289, 0.7532, 0.9247], ["O", 0.5796, 0.4044, 0.8077], ["O", 0.2153, 0.4781, 0.7087], ["O", 0.409, 0.4706, 0.5533], ["Al", 0.0739, 0.2807, 0.6017], ["O", 0.9065, 0.8502, 0.9794], ["O", 0.9013, 0.7527, 0.7112], ["O", 0.1448, 0.4787, 0.9336], ["O", 0.96, 0.3061, 0.9573], ["O", 0.7964, 0.4277, 0.8784], ["O", 0.8295, 0.6716, 0.5781], ["Mg", 0.3352, 0.6224, 0.5597], ["O", 0.0227, 0.8417, 0.8119], ["Mg", 0.8107, 0.327, 0.9277], ["Al", 0.5834, 0.1534, 0.911], ["O", 0.505, 0.8915, 0.4752], ["O", 0.9563, 0.5563, 0.49], ["O", 0.5972, 0.685, 0.7749], ["O", 0.0676, 0.4161, 0.8609], ["O", 0.8743, 0.8896, 0.4436], ["Al", 0.8796, 0.2011, 0.7891], ["O", 0.6438, 0.0721, 0.4524], ["O", 0.5713, 0.2406, 0.9569], ["Al", 0.9367, 0.4038, 0.7584], ["O", 0.2121, 0.2992, 0.7964], ["Al", 0.2038, 0.3757, 0.8959], ["O", 0.6428, 0.8253, 0.547], ["Al", 0.9196, 0.4633, 0.8477], ["Mg", 0.2074, 0.9219, 0.7086], ["Mg", 0.0674, 0.0094, 0.6196], ["O", 0.375, 0.3461, 0.7334], ["Al", 0.4262, 0.0887, 0.5549], ["O", 0.9584, 0.8873, 0.6405], ["Al", 0.3612, 0.4586, 0.6947], ["O", 0.2162, 0.785, 0.4837], ["O", 0.7755, 0.224, 0.4919], ["Mg", 0.971, 0.9816, 0.8412], ["O", 0.2174, 0.2907, 0.621], ["O", 0.0213, 0.1707, 0.6414], ["Al", 0.4203, 0.0019, 0.781], ["O", 0.0295, 0.6557, 0.623], ["O", 0.547, 0.5169, 0.9019], ["O", 0.1235, 0.6235, 0.4486], ["O", 0.0059, 0.1224, 0.8053], ["O", 0.0349, 0.6621, 0.9662], ["O", 0.3132, 0.4232, 0.8581]]}, "structure_after_r2scan": {"lattice_angstrom": [[11.361, 0.0, 0.0], [0.0, 11.361, 0.0], [0.0, 0.0, 32.627]], "sites_fractional": [["Ge", 0.9851, 0.981, 0.4325], ["Ge", 0.2675, 0.2807, 0.4368], ["Ge", 0.9909, 0.521, 0.4383], ["Ge", 0.2205, 0.7272, 0.4321], ["Ge", 0.5146, 0.9927, 0.4319], ["Ge", 0.7289, 0.2057, 0.4408], ["Ge", 0.4825, 0.4936, 0.4322], ["Ge", 0.7617, 0.7753, 0.4287], ["Ge", 0.1143, 0.3796, 0.3962], ["Ge", 0.3727, 0.1265, 0.3962], ["Ge", 0.1209, 0.8712, 0.3895], ["Ge", 0.3672, 0.6198, 0.3893], ["Ge", 0.6258, 0.3647, 0.3982], ["Ge", 0.877, 0.1269, 0.393], ["Ge", 0.6214, 0.8729, 0.3846], ["Ge", 0.8712, 0.6276, 0.3898], ["Ge", 0.9999, 0.252, 0.3493], ["Ge", 0.2514, 0.0012, 0.3495], ["Ge", 0.9972, 0.7482, 0.3461], ["Ge", 0.24, 0.4965, 0.3479], ["Ge", 0.5007, 0.2478, 0.3502], ["Ge", 0.7531, 0.0028, 0.347], ["Ge", 0.4936, 0.7447, 0.3463], ["Ge", 0.7455, 0.4933, 0.3501], ["Ge", 0.125, 0.125, 0.3047], ["Ge", 0.375, 0.375, 0.3047], ["Ge", 0.125, 0.625, 0.3047], ["Ge", 0.375, 0.875, 0.3047], ["Ge", 0.625, 0.125, 0.3047], ["Ge", 0.875, 0.375, 0.3047], ["Ge", 0.625, 0.625, 0.3047], ["Ge", 0.875, 0.875, 0.3047], ["Ge", 0.0, 0.0, 0.2612], ["Ge", 0.25, 0.25, 0.2612], ["Ge", 0.0, 0.5, 0.2612], ["Ge", 0.25, 0.75, 0.2612], ["Ge", 0.5, 0.0, 0.2612], ["Ge", 0.75, 0.25, 0.2612], ["Ge", 0.5, 0.5, 0.2612], ["Ge", 0.75, 0.75, 0.2612], ["Ge", 0.125, 0.375, 0.2176], ["Ge", 0.375, 0.125, 0.2176], ["Ge", 0.125, 0.875, 0.2176], ["Ge", 0.375, 0.625, 0.2176], ["Ge", 0.625, 0.375, 0.2176], ["Ge", 0.875, 0.125, 0.2176], ["Ge", 0.625, 0.875, 0.2176], ["Ge", 0.875, 0.625, 0.2176], ["Ge", 0.0, 0.25, 0.1741], ["Ge", 0.25, 0.0, 0.1741], ["Ge", 0.0, 0.75, 0.1741], ["Ge", 0.25, 0.5, 0.1741], ["Ge", 0.5, 0.25, 0.1741], ["Ge", 0.75, 0.0, 0.1741], ["Ge", 0.5, 0.75, 0.1741], ["Ge", 0.75, 0.5, 0.1741], ["Ge", 0.125, 0.125, 0.1306], ["Ge", 0.375, 0.375, 0.1306], ["Ge", 0.125, 0.625, 0.1306], ["Ge", 0.375, 0.875, 0.1306], ["Ge", 0.625, 0.125, 0.1306], ["Ge", 0.875, 0.375, 0.1306], ["Ge", 0.625, 0.625, 0.1306], ["Ge", 0.875, 0.875, 0.1306], ["Ge", 0.0033, 0.9967, 0.087], ["Ge", 0.2501, 0.2526, 0.0857], ["Ge", 0.0084, 0.4937, 0.0864], ["Ge", 0.2621, 0.7449, 0.0858], ["Ge", 0.5026, 0.9974, 0.0846], ["Ge", 0.7567, 0.2426, 0.0876], ["Ge", 0.4959, 0.5069, 0.0871], ["Ge", 0.7435, 0.7543, 0.0894], ["Ge", 0.1426, 0.3841, 0.0366], ["Ge", 0.3738, 0.126, 0.0418], ["Ge", 0.1352, 0.8742, 0.0441], ["Ge", 0.3594, 0.605, 0.0368], ["Ge", 0.6313, 0.3758, 0.0499], ["Ge", 0.8757, 0.1139, 0.042], ["Ge", 0.6236, 0.865, 0.0395], ["Ge", 0.8698, 0.6223, 0.0518], ["Ge", 0.0106, 0.2376, 0.0035], ["Ge", 0.2251, 0.026, 0.9979], ["Ge", 0.9904, 0.7475, 0.0109], ["Ge", 0.267, 0.4499, 0.9716], ["Ge", 0.4945, 0.2737, 0.007], ["Ge", 0.7851, 0.9541, 0.9991], ["Ge", 0.5149, 0.7191, 0.9962], ["Ge", 0.7315, 0.5206, 0.0069], ["Mg", 0.1621, 0.4577, 0.8163], ["Mg", 0.6678, 0.9746, 0.8218], ["O", 0.1517, 0.7456, 0.7024], ["Mg", 0.6276, 0.4955, 0.7669], ["Mg", 0.1254, 0.0966, 0.7631], ["Mg", 0.2849, 0.7, 0.6653], ["Mg", 0.9251, 0.8613, 0.7576], ["Mg", 0.6922, 0.5604, 0.9132], ["O", 0.631, 0.5893, 0.5362], ["Al", 0.552, 0.4577, 0.5472], ["Mg", 0.4652, 0.3645, 0.927], ["Al", 0.5591, 0.7061, 0.5053], ["Mg", 0.4612, 0.277, 0.7724], ["O", 0.7191, 0.1494, 0.8057], ["O", 0.4184, 0.6418, 0.8447], ["O", 0.3527, 0.5998, 0.7101], ["Mg", 0.6423, 0.8593, 0.9065], ["O", 0.032, 0.4275, 0.5962], ["Mg", 0.2748, 0.7427, 0.8383], ["O", 0.5226, 0.6024, 0.4655], ["O", 0.3925, 0.8339, 0.6634], ["O", 0.2938, 0.3323, 0.9356], ["Mg", 0.6518, 0.2885, 0.8447], ["Mg", 0.5059, 0.6587, 0.7208], ["Al", 0.0249, 0.6913, 0.8344], ["O", 0.6034, 0.5195, 0.705], ["Mg", 0.1759, 0.1743, 0.6646], ["O", 0.3103, 0.589, 0.9523], ["Mg", 0.064, 0.2406, 0.8362], ["Mg", 0.7971, 0.8889, 0.6747], ["O", 0.257, 0.9941, 0.9465], ["O", 0.5768, 0.0788, 0.5383], ["Al", 0.1221, 0.5581, 0.5994], ["Mg", 0.7206, 0.352, 0.7014], ["O", 0.7098, 0.7467, 0.4792], ["Mg", 0.9769, 0.4809, 0.9579], ["Mg", 0.4543, 0.4777, 0.8484], ["Al", 0.8189, 0.0506, 0.9057], ["Mg", 0.3829, 0.9009, 0.9201], ["O", 0.8711, 0.2588, 0.7381], ["O", 0.6063, 0.8172, 0.8476], ["O", 0.3914, 0.2302, 0.5629], ["Mg", 0.6011, 0.9539, 0.5817], ["O", 0.7941, 0.4866, 0.7433], ["O", 0.5241, 0.0006, 0.9079], ["O", 0.7878, 0.4282, 0.6453], ["Al", 0.1052, 0.6931, 0.5059], ["O", 0.1567, 0.6346, 0.8113], ["Mg", 0.4191, 0.6499, 0.9087], ["Mg", 0.9522, 0.7805, 0.5913], ["Mg", 0.6482, 0.8388, 0.7529], ["Mg", 0.88, 0.1573, 0.5395], ["O", 0.8301, 0.9913, 0.528], ["O", 0.3839, 0.8525, 0.8095], ["Mg", 0.8923, 0.524, 0.6123], ["Mg", 0.004, 0.7492, 0.6737], ["O", 0.0385, 0.7107, 0.8877], ["O", 0.309, 0.0238, 0.5238], ["O", 0.2146, 0.0053, 0.6546], ["Al", 0.1744, 0.3357, 0.7401], ["Mg", 0.4875, 0.2536, 0.6843], ["Mg", 0.6362, 0.0738, 0.6632], ["O", 0.5024, 0.2505, 0.8802], ["O", 0.112, 0.2101, 0.7177], ["Mg", 0.6791, 0.9432, 0.5031], ["Mg", 0.9431, 0.1258, 0.6999], ["O", 0.2341, 0.2442, 0.4869], ["O", 0.7262, 0.1778, 0.9012], ["O", 0.2879, 0.7702, 0.8979], ["O", 0.1783, 0.2104, 0.8802], ["O", 0.2634, 0.5905, 0.6185], ["O", 0.0581, 0.4562, 0.763], ["Mg", 0.1667, 0.6631, 0.9246], ["Mg", 0.3544, 0.8687, 0.5085], ["Mg", 0.7774, 0.7638, 0.8402], ["Mg", 0.3781, 0.3272, 0.5144], ["O", 0.3761, 0.3906, 0.4541], ["Mg", 0.6526, 0.1073, 0.7485], ["O", 0.6325, 0.6187, 0.9821], ["Mg", 0.3539, 0.3534, 0.602], ["O", 0.4995, 0.778, 0.9452], ["Mg", 0.1618, 0.1133, 0.5188], ["Al", 0.7103, 0.3218, 0.6148], ["O", 0.4246, 0.3984, 0.6559], ["Al", 0.4994, 0.7482, 0.8185], ["O", 0.9676, 0.7617, 0.511], ["O", 0.6506, 0.2429, 0.6553], ["Mg", 0.8302, 0.645, 0.513], ["O", 0.6671, 0.9274, 0.6341], ["O", 0.4215, 0.727, 0.5298], ["O", 0.0216, 0.9847, 0.7291], ["O", 0.0422, 0.1893, 0.5551], ["O", 0.4349, 0.9876, 0.5972], ["Mg", 0.335, 0.2294, 0.8487], ["O", 0.5893, 0.6618, 0.621], ["O", 0.0445, 0.9149, 0.5661], ["Al", 0.3714, 0.9827, 0.6476], ["O", 0.5535, 0.9761, 0.7702], ["O", 0.5913, 0.2613, 0.7337], ["Al", 0.9639, 0.9187, 0.5209], ["O", 0.8804, 0.3443, 0.8096], ["O", 0.0403, 0.0096, 0.4829], ["Mg", 0.7523, 0.6287, 0.7085], ["O", 0.4248, 0.4067, 0.9904], ["Mg", 0.1598, 0.5985, 0.7356], ["O", 0.7516, 0.2364, 0.5718], ["O", 0.7453, 0.9857, 0.9483], ["Al", 0.6491, 0.2189, 0.5305], ["O", 0.9709, 0.0565, 0.898], ["O", 0.7973, 0.4786, 0.959], ["O", 0.6351, 0.7638, 0.7012], ["O", 0.408, 0.1384, 0.8055], ["Mg", 0.1244, 0.0961, 0.9203], ["Al", 0.6702, 0.6877, 0.5773], ["O", 0.7762, 0.8707, 0.7889], ["O", 0.1093, 0.1283, 0.9812], ["O", 0.7602, 0.0395, 0.7058], ["O", 0.76, 0.7174, 0.9026], ["O", 0.7856, 0.9492, 0.8675], ["O", 0.8955, 0.6005, 0.8306], ["O", 0.2666, 0.998, 0.7543], ["O", 0.4608, 0.0865, 0.6737], ["Mg", 0.557, 0.8046, 0.6513], ["O", 0.1523, 0.6174, 0.5484], ["O", 0.6017, 0.4149, 0.595], ["Mg", 0.5656, 0.5051, 0.6453], ["O", 0.5637, 0.3368, 0.5134], ["Mg", 0.9129, 0.7485, 0.9254], ["O", 0.5532, 0.3952, 0.8085], ["O", 0.1794, 0.4519, 0.7008], ["O", 0.397, 0.4663, 0.5524], ["Al", 0.0667, 0.2721, 0.6008], ["O", 0.8948, 0.8457, 0.9817], ["O", 0.8728, 0.7517, 0.7114], ["O", 0.1293, 0.4714, 0.9336], ["O", 0.9461, 0.3007, 0.9591], ["O", 0.7778, 0.4195, 0.8802], ["O", 0.8235, 0.6601, 0.5761], ["Mg", 0.3293, 0.6202, 0.5619], ["O", 0.9961, 0.8306, 0.8142], ["Mg", 0.795, 0.3185, 0.9291], ["Al", 0.5698, 0.1444, 0.913], ["O", 0.5024, 0.8977, 0.4747], ["O", 0.9136, 0.5178, 0.4835], ["O", 0.572, 0.6771, 0.7765], ["O", 0.0465, 0.4039, 0.8617], ["O", 0.8596, 0.8918, 0.4445], ["Al", 0.8566, 0.1984, 0.7892], ["O", 0.6377, 0.0775, 0.4516], ["O", 0.56, 0.2338, 0.9588], ["Al", 0.914, 0.4048, 0.7588], ["O", 0.1782, 0.2826, 0.7936], ["Al", 0.1851, 0.3676, 0.8956], ["O", 0.6343, 0.8158, 0.5476], ["Al", 0.8992, 0.4544, 0.8488], ["Mg", 0.1795, 0.9187, 0.7105], ["Mg", 0.0513, 0.9993, 0.6188], ["O", 0.3438, 0.3361, 0.7329], ["Al", 0.416, 0.0846, 0.5556], ["O", 0.942, 0.8799, 0.6412], ["Al", 0.3319, 0.4516, 0.6951], ["O", 0.2183, 0.7873, 0.4829], ["O", 0.7696, 0.2198, 0.4927], ["Mg", 0.9463, 0.9737, 0.8413], ["O", 0.2102, 0.2795, 0.6203], ["O", 0.0094, 0.1631, 0.6395], ["Al", 0.3972, 0.9939, 0.7833], ["O", 0.0156, 0.6459, 0.625], ["O", 0.529, 0.5082, 0.9035], ["O", 0.1133, 0.6199, 0.4545], ["O", 0.9787, 0.1161, 0.8068], ["O", 0.0203, 0.6567, 0.9674], ["O", 0.2923, 0.4103, 0.8566]]}, "definitions": "The barrier for holes is the channel's valence edge less the insulator's, and that for electrons is the insulator's conduction edge less the channel's. By our own rule, the glass's valence edge passes over one filled level for every 20 anions, which in oxides usually puts it 0.2 to 0.7 eV under the highest, and with nitrogen can put it further. Its conduction edge passes over up to as many empty levels that are spread over fewer than ten atoms.", "run_times": ["r²SCAN and HSE06 on the channel's crystal in our DFT code (8 atoms): 44 s on 16 vCPUs (Intel Xeon).", "melt, quench and vibrations of the glass with PET-MAD, 6 runs (129 atoms): 3,215 to 3,412 s each on 4 vCPUs (AMD EPYC).", "r²SCAN relaxation of the glass in our DFT code, 6 runs (129 atoms): 93 to 545 s each on 16 vCPUs (AMD EPYC, Intel Xeon).", "levels of the glass in our DFT code, once with HSE06 and twice with dielectric-dependent PBE0, 6 runs (129 atoms): 276 to 616 s each on 16 vCPUs (AMD EPYC, Intel Xeon).", "melt and quench of the insulator on the channel with PET-MAD, 10 runs (261 atoms): 634 to 2,648 s each on 16 vCPUs (AMD EPYC, Intel Xeon).", "r²SCAN relaxation of the stack in our DFT code, 10 runs (261 atoms): 239 to 465 s each on 16 vCPUs (AMD EPYC, Intel Xeon)."]}